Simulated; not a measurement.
{"formula": "ZrCo2Ga5", "space_group": "I4/mmm", "property": "optical response and colour of a metal", "method": {"name": "r²SCAN", "program": "dft", "known_error": "In our tests on 21 metals, its reflectance near 633 nm missed the measured one by 4 percentage points in the median, but by 19 to 28 in copper, TiN and AuAl₂, and in an earlier test by 38 in VN."}, "notes": ["The spectrum is that of independent particles, without local fields or spin–orbit coupling. The free electrons' damping isn't calculated, but taken as 0.1 eV. The transitions between bands are smeared by 0.1 eV, and their lifetimes, which would smooth peaks and dips, are left out.", "A reflectance is a flat surface's at normal incidence, and the colour is that of its mirror reflection in daylight. They and ε are means over polarisations. The film is free-standing and has that mean ε, and the sunlight is AM1.5G. The sphere is far smaller than the wavelength, and a value for a range is a mean over photon energy. The dip is the lowest clear local minimum from 390 to 750 nm, and its place is only rough.", "These are the figures of the magnetic order that is given, and can change much with that order. The plasma energy and colour can be far off if the moments are false.", "The lowest plasmon is taken as the first energy at which ε₁ rises through zero with an ε₂ under 2, or under 5 if that zero is sharp. The strongest peak of energy loss can lie far higher. Over 8 eV ε₁ often grazes zero, so the plasmon can be many eV wide, and another zero could have counted. Its energy hasn't been tested against measurement.", "The remaining notes are on the crystal's structure and ground state.", "r²SCAN puts the magnetic metals Cr, Fe and Co too low in energy beside many of their compounds, so one that has been made can seem unstable, most of all where that element is among its competing phases."], "caution": "The crystal's structure or ground state is in some doubt; see the notes after the results.", "values": {"unscreened_plasma_energy_of_free_electrons_eV": 3.67, "least_unscreened_plasma_energy_over_polarisations_eV": 3.06, "polarisation_of_plasmon_and_onset": "across c", "lowest_plasmon_eV": 16.0, "interband_onset_eV": null, "reflectance_percent": {"450 nm": 47, "550 nm": 50, "633 nm": 49, "650 nm": 50}, "permittivity_at_633_nm": {"ε1": 7.6, "ε2": 20}, "dip_in_reflectance": {"wavelength_nm": 440, "reflectance_percent": 47}, "interband_ε2": {"0.5 eV": 38, "0.75 eV": 36, "1 eV": 29, "1.25 eV": 26, "1.5 eV": 22, "2 eV": 20, "3 eV": 17, "5 eV": 13}, "colour_CIELAB": {"L*": 76, "a*": -1, "b*": 2, "C*": 2}, "sunlight_absorbed_by_an_opaque_piece_percent": 47, "daylight_through_a_10_nm_film_percent": 21, "width_of_hyperbolic_range_eV": 0.0, "absorption_of_a_small_sphere_in_water_um2_per_um3": {"400 to 700 nm": 11, "700 to 1350 nm": 5.2}, "mean_interband_ε2_from_800_to_2500_nm": 30}, "structure": {"cell": {"a": 3.952, "c": 14.751}, "sites": [["Zr", "2a", 0, 0, 0], ["Co", "4e", 0, 0, 0.2374], ["Ga", "2b", 0, 0, 0.5], ["Ga", "8g", 0, 0.5, 0.1492]], "relaxed_in": "r²SCAN", "starting_structure": "a calculated one, made by putting other elements into a structure from the Materials Project or the Crystallography Open Database and relaxing it with the learned potential PET-OMat"}, "ground_state": {"method": "r²SCAN", "program": "dft", "energy_above_hull_meV_per_atom": 20, "magnetic_order": "ferromagnetic", "kind_of_order_is_decided_in_this_method": false}, "notes_on_the_results": {"notes": ["The free electrons' plasma energy is 3.67 eV (3.9 across c and 3.1 along c). The plasmon is given for light polarised across c, where the crystal conducts best. That polarisation's ε₁ first rises through zero at 0.97 eV, but with an ε₂ of 31 that is too damped to count as a plasmon. The lowest zero that is sharp, or has little loss, is the plasmon at 16.00 eV.", "For light polarised across c, the ε₂ of the transitions between bands is already over 1 at 0.3 eV, the lowest energy that is looked at, so no onset is given. A clear window, in which it stays under 1 just above the plasmon, is looked for only where the plasmon lies under 5 eV.", "At 633 nm, depending on the polarisation, it reflects 48% across c and 52% along c, a contrast of 4 points.", "The absorption of a small sphere of it in water has no strong, clear peak between 0.5 and 5 eV, but rises to 43 μm² per μm³ by 5 eV. The sphere's plasmon needs ε₁ near −3.5 and a small ε₂.", "From 2.96 eV to 4.48 eV, ε₁ is negative for one polarisation and positive for another, and that is the widest of several such stretches. But to count as hyperbolic it has to be larger in size than ε₂ in both, and no such range is 0.05 eV wide. Within that stretch it comes nearest at 3.52 eV, where ε is 7.6 + 19i across c and −5.1 + 15i along c.", "The remaining notes are on the crystal's structure and ground state.", "The magnetic order is undecided, since the lowest states are too close to rank with confidence. DFT often gives a metal weak moments that the real one lacks, so this one's may not be real."]}, "run_times": {"this_property": ["r²SCAN single point with independent-particle optics (8 atoms, 1,152 k-points, 108 bands, k·p interpolation between the k-points, spin-polarised): 64 s on 16 vCPUs (AMD EPYC)."]}}